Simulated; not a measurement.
{"formula": "TiVFe2", "space_group": "Fm-3m", "property": "relaxed structure and formation energy", "method": {"name": "r²SCAN", "program": "dft", "known_error": "On magnetic metals in our tests, it missed measured formation enthalpies by 0.08 eV per atom and volumes by 2% on average. Its competing phases and elements may have used any of our builds. Put on one zero, their energies agreed within 0.13 meV per atom in nine of ten, but about one magnetic run in fifty ended in another state."}, "notes": ["A learned potential took the relaxation's first steps, and DFT finished it. No distortion of lower symmetry was looked for, except any that an order of spins or orbitals brings, so the crystal may be unstable against one.", "The hull is built from a list of measured and predicted phases of these elements, in the same method. Most of those were relaxed by a learned potential and then loosely by DFT, which in a few left the potential's cell as it was.", "In our tests the cohesive energies of 22 transition metals missed by 0.4 eV per atom on average, and a compound carries its elements' errors in proportion.", "The states at the Fermi level are averaged over about 0.1 eV.", "The formation energy is relative to ω-Ti (lower in r²SCAN than its usual form), bcc V and ferromagnetic bcc Fe.", "Our list of phases has no other structure of this formula, so none was compared.", "r²SCAN puts the magnetic metals Cr, Fe and Co too low in energy beside many of their compounds, so one that has been made can seem unstable, most of all where that element is among its competing phases. In our tests, the formation energies of CoSb, Co₂P, Zr₂Co, HfCo₂, FeGe, FeSi and Cr₃Si lay about 0.1 to 0.2 eV per atom above measured ones, but those of Pt's alloys with Cr or Fe (CrPt₃, FePt, FePt₃ and Fe₃Pt) lay about as far below.", "r²SCAN can give a metal moments that are too large, or that the real one lacks, and can choose the wrong order."], "values": {"formation_energy_eV_per_atom": -0.14, "energy_above_hull_meV_per_atom": 36, "cohesive_energy_eV_per_atom": 4.81, "band_gap_eV": 0.0, "states_at_fermi_level_per_eV_per_atom": 0.65, "unenhanced_sommerfeld_coefficient_mJ_per_K2_per_mol_of_atoms": 1.53, "density_g_per_cm3": 6.65, "volume_Å3_per_atom": 13.14, "magnetic_order": "ferrimagnetic", "kind_of_order_is_decided_in_this_method": true, "net_moment_μB_per_formula_unit": 1.26, "dimensions_of_bonding": 3, "is_polar": false, "nearest_neighbours_Å": {"Ti–Fe": 2.57, "V–Fe": 2.57}, "neighbours": {"Ti": "8 Fe at 2.57 Å and 6 V at 2.97 Å", "V": "8 Fe at 2.57 Å and 6 Ti at 2.97 Å", "Fe": "4 Ti at 2.57 Å, 4 V at 2.57 Å and 6 Fe at 2.97 Å"}, "lowest_mixture_of_other_formulas": [{"formula": "TiFe2", "space_group": "Fd-3m", "share_of_atoms": 0.5, "formation_energy_eV_per_atom": -0.218, "structure_is_by_analogy": true}, {"formula": "V3Fe", "space_group": "P4/mmm", "share_of_atoms": 0.333, "formation_energy_eV_per_atom": -0.085, "structure_is_by_analogy": true}, {"formula": "TiFe", "space_group": "Pm-3m", "share_of_atoms": 0.167, "formation_energy_eV_per_atom": -0.228, "structure_is_from": "the Materials Project"}], "energy_above_that_mixture_meV_per_atom": 36}, "structure": {"cell": {"a": 5.946}, "sites": [["Ti", "4a", 0, 0, 0], ["V", "4b", 0.5, 0.5, 0.5], ["Fe", "8c", 0.25, 0.25, 0.25]], "relaxed_in": "r²SCAN", "before_relaxation": {"source": "a calculated one from the Alexandria database", "space_group": "Fm-3m", "cell": {"a": 5.828}, "sites": [["Ti", "4a", 0, 0, 0], ["V", "4b", 0.5, 0.5, 0.5], ["Fe", "8c", 0.25, 0.25, 0.25]]}}, "notes_on_the_results": {"notes": ["The TiFe₂ in the mixture lies 7 meV per atom below a measured form, which is in space group P6_3/mmc (COD 1539904).", "The relaxed crystal is itself among the listed phases, one built by analogy with a form of TiVMn₂."]}, "run_times": {"relaxation_and_ground_state": ["The learned potential PET-OMat, first guess at the structure, which DFT may not use (4 atoms): 12 s on 4 vCPUs (AMD EPYC).", "r²SCAN single point, 2 runs (4 atoms, spin-polarised): 7 s (6×6×6 k-mesh) and 9 s (9×9×9 k-mesh, light settings) on 4 vCPUs (AMD EPYC).", "r²SCAN relaxation (4 atoms, 9×9×9 k-mesh, spin-polarised, 7 steps): 16 s on 4 vCPUs (AMD EPYC).", "r²SCAN relaxation, 3 runs (spin-polarised, 5 steps): from 9 s (4 atoms, 16×16×16 k-mesh) to 11 s (8 atoms, 392 k-points) on 16 vCPUs (AMD EPYC), summing to 29 s.", "r²SCAN single point, 17 runs: from 5 s (4 atoms, 1,024 k-points, light settings) to 35 s (8 atoms, 864 k-points, spin-polarised) on 4 vCPUs (AMD EPYC), summing to 3.1 min.", "r²SCAN single point with band energies (4 atoms, 16×16×16 k-mesh, bands at 145 k-points, spin-polarised): 13 s on 4 vCPUs (AMD EPYC).", "Together these used 24 vCPU-minutes."]}}